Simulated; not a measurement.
{"formula": "CeBeGeH", "space_group": "P4/nmm", "property": "magnetic ground state among collinear orders", "method": {"name": "r²SCAN", "program": "dft", "known_error": "On compounds of Ce, Yb and the actinides in our tests, it told rightly whether a magnet has a net moment or is an antiferromagnet in 29 of 41, and gave moments to 30 of 43 that have no magnetic order. Its competing phases and elements may have used any of our builds. Put on one zero, their energies agreed within 0.13 meV per atom in nine of ten, but about one magnetic run in fifty ended in another state."}, "notes": ["The moments are spins alone, and a site's is that within a sphere whose radius is about 0.4 of its atom's shortest bond.", "The polarisation is averaged over about 0.1 eV.", "r²SCAN leaves the 4f electron of trivalent Ce at the Fermi level, which can make an insulator a metal. A partly filled 4f shell has several states in r²SCAN, and a calculation can end in one that is up to 0.1 eV per atom above the lowest.", "r²SCAN can give a metal moments that are too large, or that the real one lacks, and can choose the wrong order.", "The moment on Ce is the spin alone, without the orbital moment, which opposes the spin and is usually larger."], "caution": "Some of these results are doubtful; see the notes after them.", "values": {"magnetic_order": "ferromagnetic", "kind_of_order_is_decided_in_this_method": false, "net_moment_μB_per_formula_unit": 0.99, "magnetisation_T": 0.19, "site_moments_μB": {"Ce": 0.88}, "spin_polarisation_at_fermi_level_percent": 58, "list_of_orders": [{"order": "parallel spins", "energy_meV_per_magnetic_atom": 0}, {"order": "spins opposed in none of the Ce–Ce pairs at 3.84 Å, half at 5.70 Å and all at 7.49 Å", "energy_meV_per_magnetic_atom": 1.5}, {"order": "spins opposed in half of the Ce–Ce pairs at 3.84 Å, 3/4 at 5.70 Å and all at 7.49 Å", "energy_meV_per_magnetic_atom": 5.9}, {"order": "spins opposed in half of the Ce–Ce pairs at 3.84 Å, 3/4 at 5.70 Å and none at 7.49 Å", "energy_meV_per_magnetic_atom": 6.2}, {"order": "spins opposed in all of the Ce–Ce pairs at 3.84 Å, none at 5.70 Å and all at 7.49 Å", "energy_meV_per_magnetic_atom": 7.5}]}, "structure": {"origin_choice": 2, "cell": {"a": 4.026, "c": 7.515}, "sites": [["Ce", "2c", 0.25, 0.25, 0.329], ["Be", "2a", 0.75, 0.25, 0], ["Ge", "2c", 0.25, 0.25, 0.8294], ["H", "2b", 0.75, 0.25, 0.5]], "relaxed_in": "r²SCAN", "starting_structure": "a calculated one, made by putting other elements into a structure from the Materials Project or the Crystallography Open Database and relaxing it with the learned potential PET-OMat"}, "ground_state": {"method": "r²SCAN", "program": "dft", "energy_above_hull_meV_per_atom": 104}, "notes_on_the_results": {"notes": ["By their coarse meshes of k-points, the list's energies can be several meV off.", "The crystal lies 104 meV per atom above another structure of this formula, one from Alexandria in space group P3m1.", "The magnetic order is undecided, since the lowest states are too close to rank with confidence. One of them has opposed spins and no net moment, and the values are for another.", "This is the lowest state found from nine collinear starts. The list's distances and energies, per Ce, are from rougher runs with fewer k-points, on the structure relaxed from parallel spins. With the two compared states relaxed and with the full k-points, the best other state lies 2.1 meV per Ce higher. The list leaves out further states, from +7.6 up."]}}